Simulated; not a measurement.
{"material": "amorphous Si₀.₆Al₀.₄O₁.₁N₀.₄₇ on GaN", "family": "amorphous insulators on GaN and silicon carbide", "design": {"channel": "GaN", "host": "Si", "guest": "Al", "share": 0.4, "nitrogen": 0.3}, "what": "one cell of amorphous Si₀.₆Al₀.₄O₁.₁N₀.₄₇", "formula": "Al19N23O52Si29", "method": "Quenched from the melt with the learned potential PET-MAD, which also gave the vibrations, and relaxed with its cell in r²SCAN (our DFT code). The gap with vibrations is from one snapshot, so its difference from the gap at rest is noisy. A gap is at Γ. It passes over one filled level for every 20 anions, and up to as many empty ones that are spread over fewer than ten atoms. The optical permittivity is from r²SCAN in VASP.", "check_against_measurements": {"summary": "Barriers for holes were compared with 18 photoemission values from three groups, mostly of simple oxides on GaN. A change of insulator within one group's values was 0.63 eV off, against 1.03 eV for predicting no change, but among the metal oxides alone it was hardly better than predicting no change. Barriers for electrons failed the same check (1.6 eV off, no better than no change), and oxynitrides, the interface's own dipole and the other properties are unchecked.", "properties": {"barrier for holes": {"bar": "missed, with an error in a change of 0.63 eV, where 0.5 was allowed and predicting no change gives 1.03", "least_change_taken_as_resolved": "0.65 eV"}}, "failed": {"barrier for electrons": "an error in a change of 1.63 eV, against a bar of 0.50 and 1.60 for predicting no change"}}, "known_limit": "Against 12 measured cases on GaN and SiC, ten of this method's conduction edges were within about 0.8 eV, as often high as low. MgO's was about 3 eV too low, and that of an oxide of Al and Ti 1.5 eV too high. So a change in the barrier for electrons between insulators was no better than predicting none.", "caveats": ["By our own rule, a cell is partly crystallised if its cations' strongest Bragg peak is over half a perfect crystal's. Glassy ones have 0.15 to 0.4 of it, and some lie between.", "The hybrid's gaps of these glasses can miss those of real films by about 2 eV either way. Silica's is 9.9 eV against a measured 8.9 (Afanas'ev and Stesmans, 2000), and MgO's barriers on GaN are 2.3 eV for holes and 0.1 for electrons, against a measured 1.2 and 2.8 (Supardan and colleagues, 2019)."], "quench_ps": 14.1, "partly_crystallised": false, "density_g_cm3": 2.654, "optical_permittivity_zz": 2.792, "gap_ev": {"r2scan": 4.113, "hse06": 5.06, "dielectric_dependent_pbe0": 6.806, "dielectric_dependent_pbe0_with_vibrations": 6.446}, "cations": {"Al": {"anions_around": 4.211, "median_bond_angstrom": 1.845}, "Si": {"anions_around": 4.0, "median_bond_angstrom": 1.675}}, "largest_force_left_ev_angstrom": 0.046, "structure_from_learned_potential": {"lattice_angstrom": [[11.598, 0.0, 0.0], [0.0, 11.598, 0.0], [0.0, 0.0, 11.598]], "sites_fractional": [["Al", 0.111, 0.4861, 0.4349], ["Si", 0.5209, 0.6925, 0.3895], ["O", 0.4317, 0.946, 0.5683], ["Al", 0.9376, 0.6999, 0.5453], ["N", 0.6433, 0.6866, 0.3055], ["N", 0.4558, 0.5203, 0.9058], ["N", 0.7926, 0.6885, 0.4817], ["Si", 0.5864, 0.5681, 0.2402], ["Si", 0.9435, 0.9652, 0.5166], ["N", 0.1146, 0.5331, 0.289], ["Si", 0.1395, 0.0424, 0.3677], ["N", 0.8996, 0.4105, 0.1171], ["Al", 0.4924, 0.8191, 0.8676], ["N", 0.2671, 0.1109, 0.5915], ["N", 0.2041, 0.9002, 0.6744], ["N", 0.1562, 0.1933, 0.329], ["Si", 0.7213, 0.7988, 0.8136], ["Si", 0.9692, 0.8472, 0.9415], ["N", 0.5404, 0.1442, 0.118], ["Si", 0.3471, 0.6015, 0.831], ["O", 0.2503, 0.6695, 0.8998], ["O", 0.0434, 0.1629, 0.701], ["O", 0.7798, 0.4017, 0.518], ["O", 0.8884, 0.0991, 0.8893], ["Si", 0.4856, 0.928, 0.4323], ["Si", 0.0189, 0.6232, 0.2243], ["O", 0.2311, 0.1156, 0.8158], ["O", 0.4424, 0.8248, 0.0085], ["Al", 0.9987, 0.4647, 0.9999], ["O", 0.4778, 0.3982, 0.1052], ["O", 0.8133, 0.9968, 0.4821], ["Al", 0.9706, 0.0568, 0.7776], ["Si", 0.8048, 0.5134, 0.1619], ["O", 0.9107, 0.2713, 0.3148], ["O", 0.9452, 0.9615, 0.6587], ["Si", 0.9773, 0.5641, 0.7543], ["O", 0.6879, 0.4708, 0.2305], ["N", 0.7502, 0.022, 0.0972], ["Si", 0.2729, 0.9672, 0.5641], ["Si", 0.2081, 0.4498, 0.6654], ["O", 0.2462, 0.9355, 0.9663], ["O", 0.3449, 0.2035, 0.2153], ["O", 0.4414, 0.6972, 0.7764], ["Al", 0.1124, 0.1521, 0.1707], ["O", 0.4475, 0.2975, 0.6924], ["Al", 0.0566, 0.8428, 0.6937], ["O", 0.1717, 0.3558, 0.1344], ["Si", 0.8793, 0.2806, 0.1811], ["O", 0.5582, 0.6959, 0.5254], ["O", 0.1134, 0.9999, 0.2259], ["N", 0.799, 0.8625, 0.2887], ["N", 0.6489, 0.5511, 0.6716], ["O", 0.6801, 0.3226, 0.7163], ["Si", 0.5686, 0.2463, 0.751], ["O", 0.0189, 0.3555, 0.4927], ["Al", 0.0744, 0.8636, 0.1445], ["O", 0.9831, 0.558, 0.4889], ["O", 0.0898, 0.487, 0.7198], ["O", 0.2853, 0.4044, 0.3097], ["Al", 0.4768, 0.265, 0.0386], ["Al", 0.259, 0.9661, 0.8179], ["Al", 0.4385, 0.088, 0.2199], ["O", 0.2426, 0.7998, 0.1444], ["Si", 0.9138, 0.4424, 0.5424], ["N", 0.9359, 0.9157, 0.0709], ["Si", 0.7827, 0.7132, 0.334], ["Al", 0.1899, 0.6625, 0.0379], ["O", 0.7609, 0.5763, 0.0433], ["O", 0.6225, 0.9135, 0.4496], ["O", 0.0506, 0.757, 0.2453], ["O", 0.7185, 0.7902, 0.0852], ["N", 0.8711, 0.6182, 0.2489], ["O", 0.0611, 0.5825, 0.0884], ["O", 0.0381, 0.9203, 0.8401], ["N", 0.8791, 0.4752, 0.6817], ["O", 0.3269, 0.3067, 0.955], ["N", 0.634, 0.7064, 0.8923], ["O", 0.0744, 0.7751, 0.0032], ["N", 0.0228, 0.0684, 0.4508], ["O", 0.5279, 0.2789, 0.8842], ["Si", 0.3304, 0.8846, 0.0601], ["Si", 0.7377, 0.4362, 0.655], ["N", 0.4299, 0.8056, 0.3696], ["Si", 0.1802, 0.1661, 0.698], ["Si", 0.2939, 0.2666, 0.3271], ["Si", 0.796, 0.8923, 0.1407], ["O", 0.6863, 0.0769, 0.3039], ["O", 0.8445, 0.8192, 0.8767], ["Si", 0.4375, 0.5232, 0.0576], ["Si", 0.7312, 0.9651, 0.3749], ["O", 0.7332, 0.762, 0.6806], ["O", 0.223, 0.3036, 0.6651], ["O", 0.6167, 0.8981, 0.7962], ["O", 0.2208, 0.4852, 0.5328], ["O", 0.1734, 0.1633, 0.0373], ["O", 0.373, 0.2618, 0.4402], ["O", 0.9942, 0.8346, 0.4994], ["O", 0.097, 0.3669, 0.9343], ["O", 0.4771, 0.5668, 0.3332], ["Al", 0.5165, 0.9818, 0.705], ["Al", 0.3983, 0.3777, 0.8343], ["O", 0.7482, 0.2419, 0.1541], ["N", 0.9911, 0.6984, 0.694], ["Si", 0.1926, 0.2967, 0.0053], ["N", 0.5435, 0.6158, 0.106], ["Al", 0.3505, 0.2438, 0.5822], ["O", 0.3608, 0.9613, 0.1764], ["Al", 0.5648, 0.5946, 0.801], ["Al", 0.0131, 0.2236, 0.4103], ["Si", 0.6849, 0.6713, 0.5824], ["Al", 0.3069, 0.8632, 0.2923], ["N", 0.2375, 0.9447, 0.4159], ["N", 0.2972, 0.554, 0.1056], ["O", 0.9618, 0.1734, 0.125], ["O", 0.5758, 0.1165, 0.7084], ["O", 0.9535, 0.5559, 0.8895], ["Al", 0.884, 0.0703, 0.0324], ["N", 0.3174, 0.4878, 0.7484], ["Si", 0.6607, 0.6739, 0.0348], ["O", 0.4108, 0.9376, 0.8026], ["Si", 0.6747, 0.1226, 0.1673], ["Si", 0.2207, 0.4711, 0.2037], ["O", 0.4588, 0.0411, 0.3602]]}, "structure_after_r2scan": {"lattice_angstrom": [[11.7, -0.024, 0.104], [-0.024, 11.566, 0.016], [0.104, 0.016, 11.472]], "sites_fractional": [["Al", 0.1143, 0.4862, 0.4357], ["Si", 0.5217, 0.6914, 0.3925], ["O", 0.4301, 0.9462, 0.5685], ["Al", 0.9379, 0.6995, 0.5445], ["N", 0.6441, 0.6834, 0.3076], ["N", 0.4557, 0.5223, 0.9055], ["N", 0.7944, 0.6872, 0.482], ["Si", 0.5862, 0.5649, 0.2427], ["Si", 0.9419, 0.965, 0.5166], ["N", 0.1129, 0.5344, 0.2886], ["Si", 0.1395, 0.0396, 0.367], ["N", 0.899, 0.4096, 0.1163], ["Al", 0.492, 0.8198, 0.867], ["N", 0.2699, 0.1118, 0.5897], ["N", 0.2039, 0.8999, 0.6749], ["N", 0.1579, 0.1907, 0.3277], ["Si", 0.7206, 0.8021, 0.8144], ["Si", 0.9678, 0.8471, 0.9413], ["N", 0.5427, 0.1452, 0.1179], ["Si", 0.3493, 0.6032, 0.8299], ["O", 0.2531, 0.673, 0.8989], ["O", 0.0461, 0.1641, 0.698], ["O", 0.7841, 0.402, 0.5169], ["O", 0.8902, 0.1028, 0.8891], ["Si", 0.4862, 0.9271, 0.4322], ["Si", 0.0165, 0.6221, 0.2242], ["O", 0.2291, 0.1154, 0.8156], ["O", 0.4397, 0.8232, 0.0088], ["Al", 0.0008, 0.4636, 0.9993], ["O", 0.4749, 0.3985, 0.1071], ["O", 0.8124, 0.996, 0.4847], ["Al", 0.9734, 0.0581, 0.7774], ["Si", 0.8034, 0.5119, 0.1605], ["O", 0.9129, 0.2714, 0.3171], ["O", 0.9452, 0.9622, 0.6598], ["Si", 0.978, 0.5639, 0.7545], ["O", 0.6869, 0.4681, 0.2311], ["N", 0.7485, 0.0211, 0.0956], ["Si", 0.2734, 0.9676, 0.5634], ["Si", 0.2095, 0.4513, 0.6663], ["O", 0.2448, 0.9357, 0.9679], ["O", 0.3467, 0.2054, 0.2092], ["O", 0.445, 0.6981, 0.7737], ["Al", 0.1095, 0.1509, 0.1703], ["O", 0.4493, 0.2998, 0.6899], ["Al", 0.0567, 0.8433, 0.6918], ["O", 0.1689, 0.3553, 0.1341], ["Si", 0.8797, 0.2797, 0.1829], ["O", 0.5602, 0.6974, 0.5286], ["O", 0.1117, 0.9983, 0.2245], ["N", 0.7973, 0.862, 0.2899], ["N", 0.6521, 0.5513, 0.6723], ["O", 0.6806, 0.3225, 0.7155], ["Si", 0.5678, 0.2476, 0.7498], ["O", 0.0222, 0.355, 0.4941], ["Al", 0.0713, 0.8633, 0.1443], ["O", 0.9848, 0.5579, 0.4883], ["O", 0.0904, 0.4869, 0.7205], ["O", 0.2784, 0.4042, 0.3101], ["Al", 0.4734, 0.2646, 0.0416], ["Al", 0.2582, 0.9658, 0.8177], ["Al", 0.4382, 0.0882, 0.2188], ["O", 0.2418, 0.7975, 0.1462], ["Si", 0.9165, 0.4416, 0.5423], ["N", 0.9339, 0.9154, 0.0717], ["Si", 0.7824, 0.7118, 0.3337], ["Al", 0.1904, 0.6637, 0.0382], ["O", 0.7591, 0.5757, 0.0422], ["O", 0.6213, 0.9137, 0.4524], ["O", 0.046, 0.7564, 0.246], ["O", 0.7174, 0.7893, 0.0876], ["N", 0.8695, 0.6162, 0.2472], ["O", 0.0629, 0.5812, 0.0876], ["O", 0.0377, 0.9217, 0.8403], ["N", 0.8803, 0.4744, 0.6831], ["O", 0.3264, 0.3068, 0.9553], ["N", 0.6334, 0.7081, 0.8934], ["O", 0.073, 0.7754, 0.0024], ["N", 0.0224, 0.0671, 0.4498], ["O", 0.526, 0.2803, 0.8842], ["Si", 0.3283, 0.884, 0.0605], ["Si", 0.7402, 0.4367, 0.655], ["N", 0.4313, 0.804, 0.3705], ["Si", 0.1819, 0.1672, 0.6965], ["Si", 0.2932, 0.2662, 0.3235], ["Si", 0.7943, 0.8921, 0.1408], ["O", 0.6867, 0.0766, 0.3057], ["O", 0.8429, 0.8217, 0.8771], ["Si", 0.4366, 0.524, 0.0594], ["Si", 0.731, 0.965, 0.3772], ["O", 0.7332, 0.7641, 0.6806], ["O", 0.2261, 0.3051, 0.6632], ["O", 0.6158, 0.9005, 0.7964], ["O", 0.2221, 0.4908, 0.533], ["O", 0.1722, 0.1623, 0.0364], ["O", 0.374, 0.2626, 0.4346], ["O", 0.9937, 0.8352, 0.4985], ["O", 0.0983, 0.366, 0.9322], ["O", 0.4781, 0.5644, 0.3385], ["Al", 0.5157, 0.9824, 0.704], ["Al", 0.399, 0.3794, 0.834], ["O", 0.7504, 0.2406, 0.1561], ["N", 0.9911, 0.6987, 0.6939], ["Si", 0.1921, 0.2959, 0.0039], ["N", 0.5432, 0.6144, 0.1085], ["Al", 0.3538, 0.2449, 0.5792], ["O", 0.3599, 0.9611, 0.1765], ["Al", 0.5663, 0.5956, 0.8017], ["Al", 0.0148, 0.2227, 0.4113], ["Si", 0.6864, 0.6721, 0.5828], ["Al", 0.3084, 0.8602, 0.2936], ["N", 0.2371, 0.9434, 0.4152], ["N", 0.2964, 0.5543, 0.1049], ["O", 0.9611, 0.1722, 0.1256], ["O", 0.5744, 0.1175, 0.706], ["O", 0.9536, 0.556, 0.8913], ["Al", 0.8829, 0.071, 0.0326], ["N", 0.3174, 0.4887, 0.7493], ["Si", 0.6597, 0.6734, 0.0362], ["O", 0.4096, 0.9373, 0.8023], ["Si", 0.6745, 0.1222, 0.1677], ["Si", 0.2176, 0.4717, 0.2022], ["O", 0.4596, 0.04, 0.3591]]}, "run_times": ["r²SCAN and HSE06 on the channel's crystal in our DFT code (4 atoms): 11 s on 16 vCPUs (Intel Xeon).", "melt, quench and vibrations of the glass with PET-MAD, 6 runs (123 atoms): 1,863 to 3,898 s each on 4 vCPUs (AMD EPYC).", "r²SCAN relaxation of the glass in our DFT code, 6 runs (123 atoms): 107 to 436 s each on 16 vCPUs (AMD EPYC, Intel Xeon).", "levels of the glass in our DFT code, once with HSE06 and twice with dielectric-dependent PBE0, 6 runs (123 atoms): 166 to 406 s each on 16 vCPUs (AMD EPYC, Intel Xeon).", "melt and quench of the insulator on the channel with PET-MAD, 10 runs (304 atoms): 1,419 to 1,683 s each on 16 vCPUs (AMD EPYC).", "r²SCAN relaxation of the stack in our DFT code, 10 runs (394 atoms): 332 to 1,007 s each on 16 vCPUs (Intel Xeon)."]}